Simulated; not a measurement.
{"formula": "S2I2O11", "space_group": "P2_1/c", "property": "point defect", "of": {"defect": "interstitial Cu"}, "method": {"name": "r²SCAN+rVV10 supercell at one k-point, searched from several starting structures in PBEsol, corrected for its size, and set against HSE06's band edges", "program": "VASP 6.6.1, with our DFT code for the band edges and the permittivity, and pydefect 0.10.1 for the correction", "known_error": "Twenty-nine levels of Ti to Cu, nearly all in tetrahedral semiconductors, were 0.2 eV from measured ones on average, but both in gaps of over 3.5 eV were 0.8 too high; formation energies were 0.5 eV off for Schottky and Frenkel pairs, nearly all in halides, and a like calculation of neutral oxygen vacancies was 0.8 eV off."}, "notes": ["Charges from +3 to −3 were calculated, in a supercell of 120 atoms whose images lie 12.1 Å apart. There, at one mean-value k-point, away from Γ, VASP relaxed 18 defect structures with PBEsol, and then, with r²SCAN+rVV10, the best at each charge that the defect held. A relaxation stops, often at its first step in the second functional, once it is predicted to gain under 4 meV more in the first or 8 meV in the second, and that gain is counted. One that runs out of steps may have up to 50 meV left. The size correction (after Kumagai and Oba) uses a static permittivity of 4.0 to 19.0 by axis.", "Each charge's spin was chosen at a k-point that splits degenerate levels, and in PBEsol unless another came close there, so a higher one may be the true one. Only its likeliest places were calculated, so a lower one may have been missed. Only the nearest neighbours are listed, so longer bonds may be left out.", "The remaining notes are on the crystal's structure and ground state.", "The gap in r²SCAN+rVV10 is typically 20 to 30% too narrow, by our tests."], "caution": "Some of these results are doubtful; see the notes after them.", "structure": {"cell": {"a": 9.13, "b": 10.251, "c": 8.742, "beta": 94.48}, "sites": [["S", "4e", 0.1884, 0.1471, 0.2199], ["S", "4e", 0.3051, 0.0948, 0.7215], ["I", "4e", 0.111, 0.6686, 0.8827], ["I", "4e", 0.4187, 0.7149, 0.3822], ["O", "4e", 0.0781, 0.6669, 0.6832], ["O", "4e", 0.0838, 0.1984, 0.096], ["O", "4e", 0.1185, 0.0812, 0.3407], ["O", "4e", 0.1759, 0.027, 0.662], ["O", "4e", 0.2086, 0.6648, 0.4011], ["O", "4e", 0.2525, 0.2227, 0.8121], ["O", "4e", 0.3103, 0.0846, 0.1575], ["O", "4e", 0.3243, 0.6181, 0.8933], ["O", "4e", 0.3878, 0.1464, 0.5947], ["O", "4e", 0.3979, 0.0325, 0.8418], ["O", "4e", 0.4181, 0.7102, 0.1812]], "relaxed_in": "r²SCAN+rVV10", "starting_structure": "a calculated one from the Materials Project"}, "values": {"stable_charges": null, "transition_levels": null, "formation_energy_with_fermi_level_at_valence_band_top_eV": null, "formation_energy_with_fermi_level_in_mid_gap_eV": null}, "ground_state": {"method": "r²SCAN+rVV10", "program": "our DFT code", "energy_above_hull_meV_per_atom": 0, "magnetic_order": "none"}, "notes_on_the_results": {"notes": ["The band edges are HSE06's, by our DFT code, 4.3 eV apart. Aligned by the mean electrostatic potential, HSE06's valence-band top lies 0.77 eV below r²SCAN+rVV10's, and its conduction-band bottom 0.27 eV above r²SCAN+rVV10's, whose gap is 3.29 eV with the supercell's settings. These values leave out spin–orbit coupling, which narrows the ground state's gap by 0.06 eV. Unless it is said below, a deep level stays put while those edges move, so its depth changes by that edge's shift.", "The defect's levels aren't settled, since at a charge of −2 a run didn't finish or didn't settle.", "The study goes on without counting those runs of the defect, so none of the numbers below is settled. As the Fermi level rises through the gap, the defect's charge goes from +3 to +2, then +1, then 0, then −1, then −2, then −3. (+3/+2) lies 0.12 eV above the valence-band top and 4.21 eV below the conduction-band bottom. (+2/+1) lies 2.38 eV above the valence-band top and 1.95 eV below the conduction-band bottom. (+1/0) lies 3.46 eV above the valence-band top and 0.88 eV below the conduction-band bottom. (0/−1) lies 3.55 eV above the valence-band top and 0.78 eV below the conduction-band bottom. (−1/−2) lies 3.81 eV above the valence-band top and 0.52 eV below the conduction-band bottom. (−2/−3) lies 4.03 eV above the valence-band top and 0.30 eV below the conduction-band bottom.", "At a charge of +1, it has 4 O at 2.06 to 2.27 Å. At a charge of 0, with one unpaired electron and 65% of the atoms' spin on one I and one O, it has 4 O at 2.03 to 2.18 Å. At a charge of +2, with one unpaired electron and 71% of the atoms' spin on one Cu, it has 4 O at 1.97 to 2.06 Å. At a charge of +3, it has 4 O at 1.85 to 1.93 Å. At a charge of −1, with two unpaired electrons and 62% of the atoms' spin on two I and two O, it has 4 O at 2.01 to 2.19 Å.", "Formation energy, not settled: 2.23 eV with the Fermi level in mid-gap (−2.22 eV at the valence-band top and 2.13 eV at the conduction-band bottom), with a chemical potential, counted from the element at 0 K, of −2.97 eV for Cu, in equilibrium with I₂ gas at 1000 K and 1 bar, solid S₅I₂O₁₈ from the Materials Project and solid CuS₂O₇ (structure by analogy). By these energies the crystal can't form from I₂ and O₂ at 1000 K and 1 bar (−1.06 eV for I and −1.10 eV for O), so the growth that needs the least of those gases is taken, whether or not it is the best. Where the energy is below zero, the defect would form until it had moved the Fermi level.", "At a charge of +1 the defect can capture a hole from the valence-band top, which frees 2.38 eV. Its luminescence isn't settled, since its levels aren't, so these numbers are only for information. The atoms then move, by 3.6 amu^½ Å in mass-weighted distance, and give 0.97 eV to phonons, so the emission peaks at 1.42 eV. Of that relaxation, 0.35 eV is the correction for the cell's size, mostly for the ions' polarisation beyond it. The motion and its forces are only those within the cell. By the forces that set off that motion, the phonons' mean energy is 51 meV, and so the Huang–Rhys factor is 19. That makes the band 0.52 eV wide at half its height in the cold, and 0.60 eV at 300 K. The two states' parabolas cross 0.52 eV up, which is the classical barrier to capture without light. Any error in HSE06's gap passes into these energies.", "At a charge of −2 and −3 at least one starting structure didn't settle, or rearranged the whole cell, and is left out. Where Cu has a partly filled d or f shell, its levels are less sure, since r²SCAN misplaces such a shell. The spin isn't settled, since with no unpaired electrons the charge of −1 lies only about 0.13 eV higher than with two. That near the valence-band top, and at so high a charge, (+3/+2) may not lie in the gap at all, given the error of the correction for the cell's size."]}, "run_times": {"this_property": ["Our DFT code, r²SCAN single point, 2 runs (60 atoms): 17 s (16 k-points) and 23 s (54 k-points) on 16 vCPUs (AMD EPYC).", "Our DFT code, r²SCAN single point with band energies (60 atoms, 16 k-points, bands at 60 k-points): 52 s on 16 vCPUs (AMD EPYC).", "Our DFT code, r²SCAN single point with band energies (60 atoms, 16 k-points, bands at 15 k-points): 1.8 min on 4 vCPUs (Intel Xeon Platinum 8259CL).", "Our DFT code, HSE06 single point with band energies (60 atoms, 8 k-points, bands at 2 k-points): 4.2 min on 32 vCPUs (Intel Xeon).", "Our DFT code, r²SCAN single point with band energies (60 atoms, 36 k-points, bands at 4 k-points): 46 s on 16 vCPUs (Intel Xeon).", "Our DFT code, r²SCAN DFPT Γ-point phonons, permittivity and Born charges with their ground state (60 atoms, 16 k-points, further k-points of its own for the field's response): 11 s on one H100 GPU.", "pydefect, finite-size charge corrections, 23 runs: 2 to 4 s each on 4 vCPUs (AMD EPYC), summing to 63 s.", "Its runs, timed or not, include those on the perfect crystal, and any on an element, but not those behind its hull of competing phases."]}}